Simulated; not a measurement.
{"formula": "Ba2MnSe3", "space_group": "Cmcm", "property": "magnetic ordering temperature, exchange couplings and magnons", "method": {"name": "r²SCAN linear response, with a classical Monte Carlo", "program": "The DFT code and UppASD 6.0.2", "known_error": "On insulators it came within a fifth of the measured ordering temperature for 10 of 16 in our first test, but within a quarter for only 3 of 11 in a second, where it gave 0.5 to 5 times the measured one."}, "notes": ["The spins are turned slightly, with all the electrons free to relax, and the energy is mapped on E = −Σ J e·e over pairs of unit vectors, so a positive J favours parallel spins.", "The magnons are from linear spin-wave theory without anisotropy.", "The response is on a k-mesh of 24 points, with 252 empty bands and a smearing of 0.05 eV.", "The Curie–Weiss temperature is much rougher than an ordering temperature, and can have the wrong sign where couplings compete.", "A coupling's neighbours are the number of such pairs that an atom of its first site has, on average.", "With the same couplings, quantum spins S would have mean-field and Curie–Weiss temperatures (S + 1)/S times as large as these classical ones.", "For Cr, Mn, Fe and Ni, r²SCAN's couplings are about 1.1 to 1.7 times too strong (judging by Alaei et al., arXiv:2504.15764). Classical spins order too low, which partly hides that in the temperature.", "The remaining notes are on the crystal's structure and ground state.", "Without a U, the gap in r²SCAN+rVV10 of a compound with moments on an open d shell can be several times too narrow.", "r²SCAN+rVV10 can choose the wrong magnetic order, or give one to a crystal that really has none."], "caution": "Some of these results are doubtful; see the notes after them.", "values": {"neel_temperature_K": null, "mean_field_temperature_K": 139, "curie_weiss_temperature_K": -167, "model_keeps_the_order": true, "magnon_bandwidth_meV": 16, "fastest_magnon_speed_km_per_s": 10, "slowest_magnon_speed_km_per_s": 0.83, "mean_spins_with_what_they_induce_μB": {"Mn": 4.93}, "chief_couplings": [{"pair": "Mn–Mn", "distance_Å": 4.42, "neighbours": 2, "spins": "opposed", "J_meV": -16.8}, {"pair": "Mn–Mn", "distance_Å": 6.36, "neighbours": 2, "spins": "parallel", "J_meV": -1.0}, {"pair": "Mn–Mn", "distance_Å": 7.3, "neighbours": 4, "spins": "half opposed", "J_meV": -0.46}, {"pair": "Mn–Mn", "distance_Å": 7.74, "neighbours": 4, "spins": "opposed", "J_meV": -1.1}]}, "measured": ["Measured on Ba2MnSe3 (Pnma): Curie-Weiss temperature -150 K (from data above 300 K, magnetic susceptibility)."], "structure": {"cell": {"a": 4.423, "b": 13.909, "c": 12.553}, "sites": [["Ba", "4a", 0, 0, 0], ["Ba", "4c", 0, 0.2519, 0.25], ["Mn", "4c", 0, 0.5361, 0.25], ["Se", "4c", 0, 0.9346, 0.25], ["Se", "8f", 0, 0.3535, 0.5933]], "relaxed_in": "r²SCAN+rVV10", "starting_structure": "a calculated one from the Open Quantum Materials Database"}, "ground_state": {"method": "r²SCAN+rVV10", "program": "dft", "energy_above_hull_meV_per_atom": 79, "magnetic_order": "antiferromagnetic"}, "notes_on_the_results": {"notes": ["In this calculation it is an insulator.", "All of one atom's couplings add up to: Mn +36.0 meV. In such a sum each counts as positive where it favours this order. The model fades them out between 7 and 14 Å, and each sum is of the faded ones, though the chief couplings are given whole. In the model, parallel spins lie 39 meV per spin above this order, with the structure held.", "This order isn't quite stable in the model, but cooling it in UppASD finds nothing that is lower by a thousandth of its energy.", "In a classical Monte Carlo (UppASD) it orders at 21 K, against 139 K in mean field. In one direction the order has next to no stiffness, so the Monte Carlo's figure depends much on the shape of the sample that was simulated, and isn't given as a value.", "The remaining notes are on the crystal's structure and ground state.", "The crystal lies 79 meV per atom above another structure of this formula, a measured one (COD 4344296) in space group Pnma."]}, "run_times": {"this_property": ["r²SCAN single point (24 atoms, 20 k-points, spin-polarised, light settings): 14 s on 16 vCPUs (AMD EPYC).", "r²SCAN single point with exchange couplings (24 atoms, 24 k-points, spin-polarised): 4.8 min on 16 vCPUs (AMD EPYC).", "UppASD, classical Heisenberg Monte Carlo temperature scan with the model's ground state and spin waves (4 spins and 104 couplings per cell, supercells of some thousands of spins): 50 s on 16 vCPUs (AMD EPYC).", "Together these used 93 vCPU-minutes."]}}